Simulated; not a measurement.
{"formula": "Y3ReO8", "space_group": "P2_1/c", "property": "spin–orbit splittings at the band edges", "method": {"name": "r²SCAN with spin–orbit coupling", "program": "dft", "known_error": "In our tests on 11 semiconductors with no atom heavier than tellurium, r²SCAN's split-off energies were typically 5% under the measured ones (in Carrier and Wei, arXiv:cond-mat/0403409), while its gaps are usually too narrow, and its spin splittings have had only one test against measurement (Sakano et al., arXiv:1205.3005)."}, "notes": ["The bands, and so the gap, were made self-consistent with spin–orbit coupling, with no atom moved.", "The crystal has an inversion, which with time reversal keeps every level twofold, so no band's spins are split.", "The remaining notes are on the crystal's structure and ground state.", "The gap in r²SCAN is typically 20 to 30% too narrow, by our tests."], "caution": "The crystal's structure or ground state is in some doubt; see the notes after the results.", "values": {"r²SCAN_gap_without_the_coupling_eV": 2.11, "r²SCAN_gap_with_the_coupling_eV": 2.06, "valence_top_at": "Γ", "conduction_bottom_at": "Γ", "valence_spin_splitting_meV": 0, "valence_spin_splitting_coefficient_α_eV_Å": 0, "conduction_spin_splitting_meV": 0, "conduction_spin_splitting_coefficient_α_eV_Å": 0}, "structure": {"cell": {"a": 7.203, "b": 5.998, "c": 14.389, "beta": 111.35}, "sites": [["Y", "4e", 0.1069, 0.1893, 0.1667], ["Y", "4e", 0.3385, 0.7003, 0.0548], ["Y", "4e", 0.4054, 0.7421, 0.2981], ["Re", "4e", 0.179, 0.2452, 0.41], ["O", "4e", 0.0241, 0.1978, 0.9805], ["O", "4e", 0.0324, 0.7039, 0.7132], ["O", "4e", 0.121, 0.553, 0.9113], ["O", "4e", 0.2512, 0.5443, 0.4043], ["O", "4e", 0.312, 0.0281, 0.673], ["O", "4e", 0.3323, 0.1474, 0.33], ["O", "4e", 0.3521, 0.5282, 0.6576], ["O", "4e", 0.4147, 0.195, 0.5197]], "relaxed_in": "r²SCAN", "starting_structure": "a measured one from the Crystallography Open Database"}, "ground_state": {"method": "r²SCAN", "program": "dft", "energy_above_hull_meV_per_atom": 0, "magnetic_order": "none"}, "notes_on_the_results": {"notes": ["Without the coupling, neither edge is a threefold level that lies clear of the other bands, so no split-off energy is given.", "The remaining notes are on the crystal's structure and ground state.", "Learned potentials relaxed some other structures of this formula and put them higher, and DFT didn't calculate them, so one may still be lower."]}, "run_times": {"this_property": ["r²SCAN+SOC single point with band energies (48 atoms, 18 k-points, with a search for the band edges over many further k-points): 39 s on 16 vCPUs (AMD EPYC)."]}}